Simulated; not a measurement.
{"series": "Loss of OH from Al(OH)2Z as a radical, in the gas", "what_changes": "the ligand Z, which stays", "about": "These values are gathered from the members' own records, and the series may have further members that aren't given here. A pair of members is compared in the methods that have both. The methods disagree on it if two put it in opposite orders, each by more than any stated margin, and it's otherwise too close to tell if one is within that margin. Signs are counted likewise. A percentage is null where the mean size is within the margin. Agreement between methods doesn't show that they're right.", "quantities": [{"quantity": "the reaction's enthalpy at 298 K, in kJ/mol", "methods_and_checks": ["Single points, in Gaussian bases, on PBE0-D3(BJ) structures, with shared vibrational and spin–orbit terms. CCSD(T) is in a triple-zeta basis, with MP2's correction to quadruple zeta. A member may never have been made. The check that follows covers only the members that are marked as within it. On 36 measured main-group bond enthalpies (nearly all to H, halogens or alkyls, and none of them to Ga or In), ωB97M-V is off by a mean of 10 kJ/mol (3.1%), and passes the marks that were set beforehand."], "members": [{"member": "AlMe(OH)2 (Z = Me)", "ωB97M-V": 545.3, "PBE0-D3(BJ)": 516.3, "r²SCAN-D4": 520.2, "ωB97M(2)": 542.0, "CCSD(T)": 543.2}, {"member": "AlF(OH)2 (Z = F)", "ωB97M-V": 538.9, "PBE0-D3(BJ)": 511.0, "r²SCAN-D4": 514.3, "ωB97M(2)": 531.7, "CCSD(T)": 537.7}, {"member": "AlCl(OH)2 (Z = Cl)", "ωB97M-V": 537.4, "PBE0-D3(BJ)": 509.4, "r²SCAN-D4": 513.1, "ωB97M(2)": 532.6, "CCSD(T)": 536.4}, {"member": "Al(NMe2)(OH)2 (Z = NMe2, dimethylamido)", "ωB97M-V": 543.7, "PBE0-D3(BJ)": 512.0, "r²SCAN-D4": 514.6, "ωB97M(2)": 535.3, "CCSD(T)": 538.0}, {"member": "Al(OH)3 (Z = OH, hydroxo)", "ωB97M-V": 542.5, "PBE0-D3(BJ)": 513.7, "r²SCAN-D4": 516.2, "ωB97M(2)": 536.5, "CCSD(T)": 540.9}], "agreement": {"margin": 4.0, "all methods": {"on_each_member's_sign": {"agree": 5, "disagree": 0}, "on_each_pair's_order": {"agree": 2, "disagree": 0, "too_close_to_tell": 8}}, "PBE0-D3(BJ) against ωB97M-V": {"on_each_member's_sign": {"agree": 5, "disagree": 0}, "on_each_pair's_order": {"agree": 3, "disagree": 0, "too_close_to_tell": 7}, "mean_difference": -29.1, "mean_absolute_difference_as_percent_of_the_mean_size": 5.4, "mean_absolute_difference_in_changes_between_members_as_percent_of_their_mean_size": 41.7}, "r²SCAN-D4 against ωB97M-V": {"on_each_member's_sign": {"agree": 5, "disagree": 0}, "on_each_pair's_order": {"agree": 2, "disagree": 0, "too_close_to_tell": 8}, "mean_difference": -25.9, "mean_absolute_difference_as_percent_of_the_mean_size": 4.8, "mean_absolute_difference_in_changes_between_members_as_percent_of_their_mean_size": 54.9}, "ωB97M(2) against ωB97M-V": {"on_each_member's_sign": {"agree": 5, "disagree": 0}, "on_each_pair's_order": {"agree": 2, "disagree": 0, "too_close_to_tell": 8}, "mean_difference": -5.94, "mean_absolute_difference_as_percent_of_the_mean_size": 1.1, "mean_absolute_difference_in_changes_between_members_as_percent_of_their_mean_size": 61.2}, "CCSD(T) against ωB97M-V": {"on_each_member's_sign": {"agree": 5, "disagree": 0}, "on_each_pair's_order": {"agree": 3, "disagree": 0, "too_close_to_tell": 7}, "mean_difference": -2.32, "mean_absolute_difference_as_percent_of_the_mean_size": 0.4, "mean_absolute_difference_in_changes_between_members_as_percent_of_their_mean_size": 50.0}}}, {"quantity": "the length of the bond that breaks, in Å", "methods_and_checks": ["Relaxed in PBE0-D3(BJ), in the DFT code. On 33 measured gas-phase bond lengths, PBE0-D3(BJ) is off by a mean of 0.009 Å (0.5%), and passes the marks that were set beforehand."], "members": [{"member": "AlMe(OH)2 (Z = Me)", "PBE0-D3(BJ)": 1.699}, {"member": "AlF(OH)2 (Z = F)", "PBE0-D3(BJ)": 1.682}, {"member": "AlCl(OH)2 (Z = Cl)", "PBE0-D3(BJ)": 1.683}, {"member": "Al(NMe2)(OH)2 (Z = NMe2, dimethylamido)", "PBE0-D3(BJ)": 1.695}, {"member": "Al(OH)3 (Z = OH, hydroxo)", "PBE0-D3(BJ)": 1.688}]}]}